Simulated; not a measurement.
{"formula": "Na2TbMoO4(PO4)", "space_group": "Ibca", "property": "electric field gradients and quadrupole couplings", "method": {"name": "r²SCAN", "program": "our DFT code", "known_error": "In our tests on 74 crystals, 83 quadrupole couplings of various elements lay typically 10% from the measured ones, and within 25% four times in five, though small ones can be far off."}, "notes": ["The gradients are for atoms at rest. Vzz is the tensor's principal value of largest size. A coupling is the size of eQVzz/h, for the isotope's tabulated quadrupole moment Q (Stone, IAEA, INDC(NDS)-0833, 2021). A site's number counts its element's sites in the structure's order.", "Any hyperfine field from the 4f moments of Tb is left out.", "The remaining notes are on the crystal's structure and ground state.", "Tb is calculated as trivalent, with its 4f electrons held in the core, so their moment and levels are left out. Its PAW file is pslibrary's, regenerated with an added f projector that was set by agreement with VASP.", "Tb's filled 4f level can really lie above the anions' bands, and narrow the gap greatly.", "The gap in r²SCAN is usually too narrow, unless a real 4f level lies inside it."], "caution": "Some of these results are doubtful; see the notes after them.", "structure": {"cell": {"a": 6.921, "b": 12.119, "c": 17.91}, "sites": [["Na", "16f", 0.0096, 0.0498, 0.154], ["Tb", "8d", 0.25, 0.3209, 0], ["Mo", "8e", 0, 0.25, 0.3205], ["P", "8d", 0.25, 0.0684, 0], ["O", "16f", 0.0365, 0.1301, 0.7673], ["O", "16f", 0.0757, 0.1471, 0.0077], ["O", "16f", 0.2077, 0.2282, 0.3774], ["O", "16f", 0.238, 0.0072, 0.5687]], "relaxed_in": "r²SCAN", "starting_structure": "a calculated one from the Materials Project"}, "values": {"sites": {"Na": {"Vzz_1e21_V_per_m2": -1.57, "asymmetry": 0.51, "Vzz_axis": "towards a neighbouring O", "isotope": "23Na", "quadrupole_coupling_size_MHz": 3.95, "highest_NQR_line_MHz": 2.06}, "Tb": {"Vzz_1e21_V_per_m2": null}, "Mo": {"Vzz_1e21_V_per_m2": -5.24, "asymmetry": 0.57, "isotope": "95Mo", "quadrupole_coupling_size_MHz": 2.79, "highest_NQR_line_MHz": 0.791}, "P": {"Vzz_1e21_V_per_m2": 1.36, "asymmetry": 0.12}, "O1": {"Vzz_1e21_V_per_m2": 1.55, "asymmetry": 0.23, "isotope": "17O", "quadrupole_coupling_size_MHz": 0.959, "highest_NQR_line_MHz": 0.285}, "O2": {"Vzz_1e21_V_per_m2": 8.18, "asymmetry": 0.16, "isotope": "17O", "quadrupole_coupling_size_MHz": 5.07, "highest_NQR_line_MHz": 1.51}, "O3": {"Vzz_1e21_V_per_m2": -2.56, "asymmetry": 0.99, "isotope": "17O", "quadrupole_coupling_size_MHz": 1.58, "highest_NQR_line_MHz": 0.419}, "O4": {"Vzz_1e21_V_per_m2": 7.58, "asymmetry": 0.16, "isotope": "17O", "quadrupole_coupling_size_MHz": 4.69, "highest_NQR_line_MHz": 1.4}}}, "ground_state": {"method": "r²SCAN", "program": "our DFT code", "energy_above_hull_meV_per_atom": 23, "magnetic_order_without_4f_moments": "none"}, "notes_on_the_results": {"notes": ["In 10²¹ V/m², Vzz comes out as −4.6 (asymmetry 0.10) at Tb. That isn't given as a value, since the 4f electrons are frozen as a round shell, which leaves out their own gradient.", "Where the asymmetry is near 1, Vzz's sign and axis say little."]}, "run_times": {"this_property": ["Our DFT code, r²SCAN single point with electric field gradients (52 atoms, 72 k-points): 29 s on 16 vCPUs (AMD EPYC)."]}}